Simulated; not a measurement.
{"formula": "Sr4RhBi", "space_group": "C2/c", "property": "magnetic moments under pressure", "method": {"name": "r²SCAN, from cells of slightly less and more volume with the shape and atoms relaxed, at 0 K", "program": "dft", "known_error": "In our tests of r²SCAN on three strongly magnetic metals, the net moment's fall with pressure was within 12% of the measured one in two of them, but three times too small in YFe₂, and in 29 crystals whose d ln m/d ln V was 1 or more, another meta-GGA found no magnetic order in half, and typically differed by a factor of two in the rest."}, "notes": ["The values leave out spin–orbit coupling.", "The remaining notes are on the crystal's structure and ground state.", "r²SCAN can give a metal moments that are too large, or that the real one lacks, and can choose the wrong order."], "caution": "Some of these results are doubtful; see the notes after them.", "values": {"log_moment_slope_with_log_volume": -0.28, "hydrostatic_bulk_modulus_GPa": 22.1}, "structure": {"cell": {"a": 10.038, "b": 14.82, "c": 6.963, "beta": 120.41}, "sites": [["Sr", "8f", 0.1149, 0.17, 0.0822], ["Sr", "8f", 0.2223, 0.4408, 0.304], ["Rh", "4e", 0, 0.0003, 0.25], ["Bi", "4e", 0, 0.6332, 0.25]], "relaxed_in": "r²SCAN", "starting_structure": "a calculated one from the Alexandria database"}, "ground_state": {"method": "r²SCAN", "program": "dft", "energy_above_hull_meV_per_atom": 53, "magnetic_order": "ferromagnetic", "kind_of_order_is_decided_in_this_method": false}, "notes_on_the_results": {"notes": ["With 2% less and more volume (steps of 0.02 in ln V), and the shape and atoms relaxed, in the same magnetic order, the pressure changes by +0.45 and −0.43 GPa, which is a bulk modulus of 22.1 GPa. Each 1% of volume changes a by 0.39%, b by 0.39% and c by 0.47%, and the angles too.", "The integral of the spin density's size, which is 0.15 μB per atom, changes by +0.51% when squeezed and by −0.61% when stretched, so d ln m/d ln V is −0.28. The net moment changes by +0.012 and −0.010 μB per formula unit.", "Its elastic constants didn't settle whether the structure is mechanically stable, and these results are for it with its symmetry kept."]}, "run_times": {"this_property": ["r²SCAN relaxation in a fixed cell, 9 runs (12 atoms, 224 k-points, spin-polarised): from 82 s (1 step) to 4.7 min (4 steps) on 16 vCPUs (Intel Xeon), summing to 23 min."]}}